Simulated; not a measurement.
{"step": "Rh(acac)(cod)* + O* → Rh(CH3C(O)CHC(CH2)O)(cod)* + OH*", "covered_by": "O*, 8 in the cell, or 5.1 a nm²", "abbreviations": {"acac": "acetylacetonate, C5H7O2", "cod": "1,5-cyclooctadiene, C8H12"}, "face": "Rh(111)", "about": "Part of a network of reactions for the thermal atomic layer deposition of Rh on itself. The slab was cut from the crystal at rev-vdW-DF2's lattice (a = 3.811 Å), and is 6.6 Å thick, with its lowest 50% of atoms held. In rev-vdW-DF2's tests of this slab with Cl, CO and an adatom, a finer k-mesh than the energies' moved an energy of adsorption by up to 0.01 eV (0.6%), a wider cell (where the site was the same) by 0.04 eV (2.1%), and more held layers by 0.06 eV (3.0%), where the percentages are of those energies' mean size. The clean slab has no moment in rev-vdW-DF2, but r²SCAN+rVV10 has a magnetic state that is 3 meV an atom lower, which isn't used.", "method": "Plane-wave PAW DFT in our DFT code. rev-vdW-DF2 made the structures and vibrations, from starts that learned potentials proposed, and r²SCAN+rVV10, optB88-vdW and RPBE are single points on those structures. optB88-vdW is close kin to rev-vdW-DF2, so their agreement shows little. RPBE has no dispersion, so it binds large fragments too weakly, to the slab and to each other. A star marks what is adsorbed. Energies are electronic, with no zero-point energy unless they say so. PET-MAD ran with D3 dispersion. The slab is Rh100, with its lowest 50 atoms held, in a cell of 1.57 nm² by 25 Å, with a dipole correction. Its k-mesh is 2×2 shifted for structures and 3×3 for energies, which are extrapolated from a Gaussian smearing of 0.2 eV. Each energy had a search for lower electronic states. rev-vdW-DF2's also tested for a magnet, and the other methods have spin only where it found one. In a bond or a structure the slab's atoms are marked (s) and the layer's (l), and z is from the slab's highest atom under the layer alone. Atoms count as bonded within 1.22 times the sum of their covalent radii plus 0.1 Å, and hollows of different stacking aren't told apart. Wavenumbers are with the slab held still, so by the reduced mass the stretch of a bond to one of its atoms is too low, by up to about half where that atom is much the lighter. The layer is held still too, so the stretch of a heavy atom's bond to one of its light atoms can be several times too low. The layer's copies are spectators, and whatever the equation names is added to them. Every structure has that same count, which stay whole on the slab but are arranged anew, and its energy is taken against the layer alone, as its own search arranged it, which needn't be the lowest way. What is added can squeeze the spectators into the rest of a small cell, which can cost more than on a wide face at this coverage. Only a metal atom that is added, bare or in a complex, may bond to spectators, and not if one of its ligands is their like. Any other bond to one counts as another species, and so as another step. Whether such a layer would form, or last at a process's temperature, isn't tested here. Each reactant and product is at its lowest found, in a cell of its own with the whole layer. But Rh(acac)(cod)* was sought by landing the free molecule, so a lower form may lie behind a barrier. A path may pass through such a form, and the values still count from the given one.", "the_layer_alone_in_rev-vdW-DF2": {"copies_by_their_bonds": {"O to 3 Rh": 8}}, "search": "The learned potential PET-MAD began 18 scans and 40 guesses with the bonds half made, tried tops in 80 further arrangements of the spectators, and refined the lowest. DFT tried 2 of its lowest paths, and a lower one may exist. Moves between sites, of the spectators too, are taken to be faster than the step.", "known_errors": ["Against 15 barriers of small molecules on Ru, Rh, Ir and NiAl, derived from measurements (three are those of functionals that match molecular beams, one of them RPBE), the mean absolute error was 0.41 eV (46% of the mean size) in rev-vdW-DF2, 0.50 (55%) in r²SCAN+rVV10, 0.35 (39%) in optB88-vdW and 0.16 (18%) in RPBE. On average rev-vdW-DF2 put the 7 from the gas 0.56 eV (77%) too low, the 5 splittings on the surface 0.29 eV (31%) too low and the 3 recombinations 0.28 eV (22%) too high. In rev-vdW-DF2, 29 differences between them of over 0.2 eV (0.87 on average) were 58% off, and 86% had the right sign. So rev-vdW-DF2 missed our pass mark (0.2 eV and 25%, with differences under 50% off and 85% right in sign). RPBE met it. Trends between faces are barely tested. No measured case had a halogen, a precursor or a large ligand, or was on Mo or a silicide.", "In all 26 whole reactions that were checked against tabulated enthalpies (of metal halides, carbonyls and RuO₄), all four methods put the way from the gaseous precursor to the film too far uphill, by a mean 1.6 to 1.9 eV a molecule (47% to 57% of the mean size). Their spread doesn't show this error, and how it's shared among the steps is unknown.", "That check is of clean faces. Among spectators only two values were checked, water's binding among O on Ru and CO's barrier to burning among O on Rh (with 0.44 of a layer, against the measured 0.5), and the mean absolute error was 0.18 eV (20% of the mean size) in rev-vdW-DF2, 0.33 (37%) in r²SCAN+rVV10, 0.18 (21%) in optB88-vdW and 0.27 (30%) in RPBE. These are too few for a pass.", "A lower arrangement may exist. A fragment that is no step's reactant has seldom had such a start.", "Of 161 random states and tops on covered faces, a search twice as long from another seed found one lower by over 0.1 eV for 29 (18%), by 1.12 eV at most, and only a higher one for 25. It found one for 1 of the 2 that had none.", "In 14 random cases with no spin in the narrower cells, VASP's r²SCAN+rVV10 gave the saddles' heights over their two ends within 0.008 eV of this program's on average (1.0% of their mean size), and 0.04 eV at worst."], "outcome": "The top is a saddle that was converged on DFT's forces, with a negative curvature along its mode. DFT relaxations from its two sides gave the structures before and after it. Those could stop at 0.05 eV/Å, so either may be a shelf and no true minimum.", "top_above_the_reactants_eV": {"covered": {"rev-vdW-DF2": 0.75, "r²SCAN+rVV10": 0.75, "optB88-vdW": 0.73, "RPBE": 0.72, "range": "0.03 eV, 4% of their mean size (0.02 eV without RPBE)"}, "clean": {"rev-vdW-DF2": 1.04, "r²SCAN+rVV10": 1.08, "optB88-vdW": 1.05, "RPBE": 1.06}}, "rise_of_the_top_from_the_clean_face_eV": {"rev-vdW-DF2": 1.05, "r²SCAN+rVV10": 0.9, "optB88-vdW": 0.97, "RPBE": 1.34, "range": "0.44 eV, 41% of their mean size (0.15 eV without RPBE)", "signs": "agree"}, "rates": {"about": "By transition-state theory, at kT/h over the highest in free energy of the top and the two sides, with no tunnelling, diffusion or count of equivalent paths. Where two fragments meet, a constant is per site, and is to be multiplied by both coverages. The adsorbate's atoms vibrate harmonically on a rigid slab, with imaginary modes and those under 50 cm⁻¹ raised to that, which understates the entropy of what is loosely bound. They leave out the layer's own vibrations and the entropy of its arrangements. The products apart have no energy here, so no rise to them is counted.", "°C": [200, 300, 400], "forward": {"rev-vdW-DF2_zero_point_change_to_the_top_eV": -0.14, "rev-vdW-DF2_prefactor_over_the_top_at_300_°C_per_s": "3.6e+12", "log10_rate_constant_per_s": {"rev-vdW-DF2": [6.0, 7.1, 8.0], "r²SCAN+rVV10": [6.1, 7.2, 8.1], "optB88-vdW": [6.2, 7.4, 8.2], "RPBE": [6.3, 7.4, 8.2], "range": [0.3, 0.3, 0.2], "range_without_RPBE": [0.2, 0.3, 0.2]}}}, "in_rev-vdW-DF2": {"apart": {"Rh(acac)(cod)*": "Rh to 2 Rh; C to 1 Rh (×3); O to 1 Rh (×2)", "O*": "O to 3 Rh"}, "along_the_path": {"before": {"eV_against_the_top_on_the_structures_mesh": -0.62, "parting_C2–H4_Å": 1.1, "forming_H4–O36_Å": 2.38, "bonded": "Rh to 1 Rh; C to 1 Rh (×3); O to 1 Rh (×2); O to 3 Rh"}, "top": {"eV_against_the_top_on_the_structures_mesh": 0.0, "parting_C2–H4_Å": 1.42, "forming_H4–O36_Å": 1.18, "bonded": "Rh to 1 Rh; O to 1 Rh (×2); C to 1 Rh (×2); O to 3 Rh"}, "after": {"eV_against_the_top_on_the_structures_mesh": -0.11, "parting_C2–H4_Å": 1.9, "forming_H4–O36_Å": 1.0, "bonded": "Rh to 1 Rh; O to 1 Rh (×2); C to 1 Rh (×2); O to 3 Rh"}}, "at_the_top": {"bonds_to_the_slab_Å": {"Rh1–Rh(s)": [3.01], "O7–Rh(s)": [2.14], "C8–Rh(s)": [2.19], "C10–Rh(s)": [2.25], "O15–Rh(s)": [2.11], "O36–Rh(s)": [2.04, 2.1, 2.15]}, "own_bonds_Å": {"C2–C6": 1.41, "Rh1–O7": 2.12, "C6–O7": 1.33, "C6–C8": 1.46, "C8–C10": 1.44, "C10–C11": 1.51, "Rh1–O15": 2.13, "C10–O15": 1.36, "Rh1–C16": 2.11, "Rh1–C18": 2.15, "C16–C18": 1.41, "C18–C20": 1.5, "C20–C23": 1.54, "Rh1–C26": 2.17, "C23–C26": 1.52, "Rh1–C28": 2.11, "C26–C28": 1.41, "C28–C30": 1.51, "C16–C33": 1.52, "C30–C33": 1.54, "H4–O36": 1.18}, "bader_charge_e": -0.6, "bader_charges_e": {"Rh1": 0.63, "C2": -0.15, "C6": 0.61, "O7": -1.06, "C8": -0.09, "C10": 0.52, "C11": 0.01, "O15": -1.02, "C16": -0.07, "C18": -0.08, "C20": 0.05, "C23": 0.04, "C26": -0.08, "C28": -0.07, "C30": 0.05, "C33": 0.05, "O36": -0.89}, "work_function_eV": {"the_layer_alone": 6.08, "with_it": 4.47}, "wavenumbers_cm-1": "1119i 46 55 63 72 92 98 116 154 166 178 197 223 236 245 248 261 273 283 289 336 345 360 374 381 396 409 428 439 473 499 510 528 555 563 617 631 659 673 683 773 782 817 822 824 857 864 880 888 892 917 956 961 964 972 983 988 990 998 1052 1069 1109 1132 1155 1167 1168 1182 1199 1214 1225 1244 1271 1281 1283 1304 1314 1317 1348 1350 1354 1371 1385 1400 1417 1420 1438 1454 1463 1472 1495 2721 2839 2904 2911 2917 2949 2955 2962 2991 2996 3002 3019 3022 3024 3029 3037 3045 3115", "to_the_nearest_spectators_Å": ["H24–O(l) 2.26", "H19–O(l) 2.36", "H14–O(l) 2.62"], "structure_Å": "Rh1 0.00 0.00 2.72; C2 -1.37 3.69 3.35; H3 -0.37 3.97 3.69; H4 -1.59 4.67 2.35; H5 -2.21 3.93 4.01; C6 -1.47 2.51 2.58; O7 -0.35 1.98 2.07; C8 -2.76 1.91 2.28; H9 -3.62 2.46 2.69; C10 -2.98 0.50 2.12; C11 -4.23 -0.11 2.71; H12 -3.99 -0.42 3.75; H13 -4.52 -1.05 2.19; H14 -5.08 0.58 2.72; O15 -1.96 -0.41 2.02; C16 1.15 0.77 4.32; H17 0.84 1.82 4.38; C18 2.03 0.45 3.26; H19 2.36 1.28 2.63; C20 2.90 -0.78 3.23; H21 3.81 -0.63 3.84; H22 3.27 -0.90 2.19; C23 2.15 -2.05 3.63; H24 2.61 -2.92 3.14; H25 2.23 -2.23 4.72; C26 0.68 -1.99 3.25; H27 0.38 -2.67 2.44; C28 -0.35 -1.56 4.11; H29 -1.36 -1.93 3.88; C30 -0.16 -1.02 5.51; H31 -1.10 -0.52 5.81; H32 -0.03 -1.86 6.22; C33 1.00 -0.02 5.60; H34 1.95 -0.54 5.83; H35 0.82 0.67 6.44; O36 -1.77 5.30 1.37; Rh(s) 0.94 -0.71 -0.05; Rh(s) -0.41 1.63 -0.04; Rh(s) -3.10 1.58 0.15; Rh(s) -1.76 -0.69 -0.06; Rh(s) -1.76 3.94 -0.15; Rh(s) -3.22 6.23 0.08; Rh(s) -0.41 6.24 0.07; O(l) 3.47 -3.78 1.23; O(l) 2.27 3.17 1.23; O(l) -7.24 0.77 1.25"}}, "notes": ["Some of the clean face's values are from a cell of another width."], "run_times": ["a search for a fragment's layers with the learned potential PET-MAD (133 atoms): 1,316 s on 16 vCPUs (AMD EPYC).", "anneals by molecular dynamics, and relaxations with a learned potential, and not DFT (108 atoms): 112 s on one shared H100.", "relaxations with a learned potential, and not DFT (108 atoms): 1 s on one shared H100.", "rev-vdW-DF2 relaxation of a slab in our DFT code, 4 runs (108 atoms): 73 to 109 s each on 16 vCPUs (AMD EPYC).", "rev-vdW-DF2 single point on a slab in our DFT code, with a search for lower electronic states, 4 runs (108 to 144 atoms): 47 to 4,121 s each on 16 vCPUs (AMD EPYC, Intel Xeon).", "a search for a fragment's poses with the learned potential PET-MAD (135 atoms): 2,110 s on 16 vCPUs (AMD EPYC).", "a search for a step's saddles with the learned potential PET-MAD, 2 runs (136 to 144 atoms): 2,077 to 3,387 s each on 16 vCPUs (AMD EPYC).", "a search for a fragment's poses among spectators with the learned potential PET-MAD (143 atoms): 2,056 s on 16 vCPUs (AMD EPYC).", "rev-vdW-DF2 search for a saddle and its ends in our DFT code, with the learned potential PET-MAD choosing the steps (144 atoms): 3,140 s on 16 vCPUs (Intel Xeon).", "r²SCAN+rVV10 single point on a slab in our DFT code, with a search for lower electronic states, 2 runs (108 to 144 atoms): 278 to 403 s each on 16 vCPUs (AMD EPYC).", "optB88-vdW single point on a slab in our DFT code, with a search for lower electronic states, 2 runs (108 to 144 atoms): 90 to 524 s each on 16 vCPUs (AMD EPYC, Intel Xeon).", "RPBE single point on a slab in our DFT code, with a search for lower electronic states, 2 runs (108 to 144 atoms): 76 to 121 s each on 16 vCPUs (AMD EPYC).", "rev-vdW-DF2 force constants of an adsorbate by finite differences in our DFT code, 6 runs (144 atoms): 1,667 to 5,126 s each on 16 vCPUs (AMD EPYC, Intel Xeon)."]}